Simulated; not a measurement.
{"formula": "Ti3VSe6", "space_group": "R-3", "property": "plasma frequency and Fermi velocity", "method": {"name": "r²SCAN", "program": "The DFT code and BoltzTraP2 26.3.1", "known_error": "In our tests on 28 metals, its plasma frequencies missed the measured ones by 13% in the median and were mostly too high, most of all in the magnets Fe and FeSn, at 1.7 and 2.6 times the measured."}, "notes": ["BoltzTraP2 interpolated the bands from 455 irreducible k-points. The sums over the Fermi surface are at 300 K, without spin–orbit coupling. The plasma frequency is Drude's, unscreened. All electrons are taken to have one mean free path λ, which isn't calculated. Correlations that make electrons heavier are left out.", "These are the figures of the magnetic order that is given, and can change much with that order.", "The remaining notes are on the crystal's structure and ground state.", "Without a U, r²SCAN can turn an insulating sulfide or selenide with moments into a metal, as r²SCAN did GaV₄S₈ in our tests, though most such metals had no gap in HSE06 either.", "r²SCAN can give a metal moments that are too large, or that the real one lacks, and can choose the wrong order."], "structure": {"cell": {"a": 6.246, "c": 18.297}, "sites": [["Ti", "3a", 0, 0, 0], ["Ti", "6c", 0, 0, 0.3331], ["V", "3b", 0, 0, 0.5], ["Se", "18f", -0.0006, 0.3345, 0.4168]], "relaxed_in": "r²SCAN", "starting_structure": "a calculated one from the Open Quantum Materials Database"}, "values": {"plasma_frequency_eV": 1.94, "rms_fermi_velocity_1e5_m_per_s": 2.5, "resistivity_times_mean_free_path_1e-16_ohm_m2": 34.8, "lowest_plasma_frequency_eV": 0.79, "highest_plasma_frequency_eV": 2.31, "resistivity_times_mean_free_path_along_best_axis_1e-16_ohm_m2": 25.0, "resistivity_times_mean_free_path_along_worst_axis_1e-16_ohm_m2": 158, "spin_polarisation_of_current_percent": -90}, "ground_state": {"method": "r²SCAN", "program": "dft", "energy_above_hull_meV_per_atom": 1, "magnetic_order": "ferrimagnetic"}, "notes_on_the_results": {"notes": ["The plasma frequency is 2.31 eV in the ab plane and 0.79 along c, with a root mean square of 1.94.", "The resistivity times λ is 25.0 × 10⁻¹⁶ Ω m² in the ab plane and 158 along c, with a harmonic mean of 34.8.", "The mean plasma frequency is 0.43 eV for the majority spin and 1.90 eV for the minority spin, which add in squares. In these sums the two spins have 0.04 and 0.44 states per eV and atom, with root-mean-square velocities of 1.94 and 2.55 × 10⁵ m/s. With one relaxation time, the current's spin polarisation is 90%, in favour of the minority spin."]}, "run_times": {"this_property": ["r²SCAN single point with band energies, 5 runs (10 atoms, 8×8×8 k-mesh, spin-polarised): from 24 s (bands at 74 k-points) to 61 s (bands at 320 k-points) on 16 vCPUs (AMD EPYC), summing to 3.4 min.", "BoltzTraP2, band interpolation and Boltzmann transport, 3 runs (10 atoms, 8 bands): from 4 s (74 irreducible k-points) to 4 s (455 irreducible k-points) on 4 vCPUs (AMD EPYC), summing to 12 s.", "Together these used 56 vCPU-minutes."]}}